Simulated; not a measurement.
{"formula": "Li2InAlF6", "space_group": "Imm2", "property": "orbital make-up of the electronic states", "method": {"name": "r²SCAN, with Löwdin's projections of the states", "program": "our DFT code", "known_error": "In our tests on 61 crystals, our DFT code and VASP agreed within 0.05 eV on a centre and 1 point on a share nine times in ten, but another choice of orbitals often changes a share by 10 to 60% of itself, and typically moves a centre by 0.1 eV, or by 0.3 for an early metal's d and 0.7 for a metal's p."}, "notes": ["Our DFT code projects the states on free atoms' orbitals, made orthogonal by Löwdin's method, and our own script averages over energy, so counts and shares are approximate.", "A shell's centre is the mean energy of the middle 80% of its filled states, over all its element's atoms, and its marks are the means around their 10% and 90% points. Its count includes its share of the bonds, so a formally empty shell has one too.", "What a shell has below the lowest energy that is counted, as in the 2s bands of N, O and F, is left out, so its count can be short.", "Energies are from the valence-band top, and states are counted down to −12 eV, or −17 for In 5s. A shell may have gaps between its marks, so its centre is a mean and needn't be a level. Weight in a distant band can pull a mark far out, and the centre too.", "The shares of the highest filled and the lowest empty state are means over any states that are degenerate with them. Those within 0.3 eV can differ, since a flatter band nearby can outweigh that state.", "The rest of the states lies in shells that aren't named, such as most elements' outer s, or in no orbital, as between the atoms. Most metals' empty p shells aren't projected on, so their neighbours' counts and shares take in part of that weight.", "These states are calculated without spin–orbit coupling, which would split In 5p.", "The remaining notes are on the crystal's structure and ground state.", "The gap of a halide in r²SCAN is typically 25 to 35% too narrow, by our tests."], "structure": {"cell": {"a": 5.709, "b": 7.232, "c": 6.218}, "sites": [["Li", "4d", 0, 0.3041, 0], ["In", "2a", 0, 0, 0.407], ["Al", "2b", 0, 0.5, 0.5], ["F", "2b", 0, 0.5, 0.2091], ["F", "2b", 0, 0.5, 0.7957], ["F", "8e", 0.2243, 0.3228, 0.506]], "relaxed_in": "r²SCAN", "starting_structure": "a calculated one from the Alexandria database"}, "values": {"filled_shells": {"In 5s": {"electrons_per_atom": 1.8, "centre_eV": -1.09, "lower_mark_eV": -5.1, "upper_mark_eV": -0.1}, "In 5p": {"electrons_per_atom": 0.4, "centre_eV": -4.2, "lower_mark_eV": -5.3, "upper_mark_eV": -3.1}, "Al 3p": {"electrons_per_atom": 0.5, "centre_eV": -5.24, "lower_mark_eV": -5.7, "upper_mark_eV": -3.7}, "F 2p": {"electrons_per_atom": 5.7, "centre_eV": -3.97, "lower_mark_eV": -5.7, "upper_mark_eV": -2.7}}, "shares_within_0.3_eV_of_the_valence_band_top_percent": {"In 5s": 69, "F 2p": 27, "Al 3p": 1, "the rest": 3}, "shares_within_0.3_eV_of_the_conduction_band_bottom_percent": {"In 5p": 84, "F 2p": 5, "In 5s": 1, "Al 3p": 1, "the rest": 10}, "shares_of_the_highest_filled_state_percent": {"In 5s": 65, "F 2p": 31, "Al 3p": 2, "the rest": 3}, "shares_of_the_lowest_empty_state_percent": {"In 5p": 83, "F 2p": 4, "the rest": 12}}, "ground_state": {"method": "r²SCAN", "program": "our DFT code", "energy_above_hull_meV_per_atom": 57, "magnetic_order": "none"}, "run_times": {"this_property": ["Our DFT code, r²SCAN single point with density of states (10 atoms, 6×6×6 k-mesh, 13×13×13 k-mesh for the density of states): 16 s on 16 vCPUs (Intel Xeon)."]}}